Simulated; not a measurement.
{"formula": "Ba3AgAu2", "space_group": "Cmmm", "property": "orbital make-up of the electronic states", "method": {"name": "r²SCAN, with Löwdin's projections of the states", "program": "our DFT code", "known_error": "In our tests on 61 crystals, our DFT code and VASP agreed within 0.05 eV on a centre and 1 point on a share nine times in ten, but another choice of orbitals often changes a share by 10 to 60% of itself, and typically moves a centre by 0.1 eV, or by 0.3 for an early metal's d and 0.7 for a metal's p."}, "notes": ["Our DFT code projects the states on free atoms' orbitals, made orthogonal by Löwdin's method, and our own script averages over energy, so counts and shares are approximate.", "A shell's centre is the mean energy of the middle 80% of its filled states, over all its element's atoms, and its marks are the means around their 10% and 90% points. Its count includes its share of the bonds, so a formally empty shell has one too.", "Energies are from the Fermi level, and states are counted down to −12 eV, or −17 for Ba 5p. A shell may have gaps between its marks, so its centre is a mean and needn't be a level. Weight in a distant band can pull a mark far out, and the centre too.", "Densities of states are of both spins, and are converged to about 5%, except beside narrow peaks and in dips. Those at the Fermi level are averaged over about 0.1 eV, so beside a steep edge they take in its tail.", "The rest of the states lies in shells that aren't named, such as most elements' outer s, or in no orbital, as between the atoms. Most metals' empty p shells aren't projected on, so their neighbours' counts and shares take in part of that weight.", "The empty d shell of Ba is projected on for the shares, and not for the counts.", "The d shell of Ba is wide enough to take in part of the neighbours' states, so its weight at the Fermi level can be too high.", "These states are calculated without spin–orbit coupling, which would split Au 5d and Ba 5p."], "structure": {"cell": {"a": 5.675, "b": 17.011, "c": 4.011}, "sites": [["Ba", "2a", 0, 0, 0], ["Ba", "4i", 0, 0.3284, 0], ["Ag", "2c", 0.5, 0, 0.5], ["Au", "4j", 0, 0.1626, 0.5]], "relaxed_in": "r²SCAN", "starting_structure": "a calculated one from the Alexandria database"}, "values": {"filled_shells": {"Ba 5p": {"electrons_per_atom": 6.0, "centre_eV": -14.36, "lower_mark_eV": -14.7, "upper_mark_eV": -14.0}, "Ag 4d": {"electrons_per_atom": 9.9, "centre_eV": -4.97, "lower_mark_eV": -5.1, "upper_mark_eV": -4.7}, "Au 5d": {"electrons_per_atom": 9.9, "centre_eV": -4.55, "lower_mark_eV": -4.8, "upper_mark_eV": -4.3}}, "states_at_the_fermi_level_per_eV_per_atom": 0.87, "mean_states_per_eV_per_atom_in_ranges_from_the_fermi_level": {"−1.5 to 0 eV": 0.33, "−0.3 to 0 eV": 0.76, "0 to 0.3 eV": 0.92, "0 to 1.5 eV": 0.92}, "shares_at_the_fermi_level_percent": {"Ba 5d": 66, "Au 5d": 2, "Ag 4d": 1, "the rest": 32}, "states_at_the_fermi_level_per_eV_per_atom_of_its_element": {"Ba 5d": 1.14, "Ag 4d": 0.036, "Au 5d": 0.057}}, "ground_state": {"method": "r²SCAN", "program": "our DFT code", "energy_above_hull_meV_per_atom": 33, "magnetic_order": "none"}, "notes_on_the_results": {"notes": ["Within 1.5 eV of the Fermi level the density of states, per eV and atom and averaged over about 0.1 eV, is highest (1.56) at +1.40 eV. Within 1.5 eV of the Fermi level it is lowest (0.027) at the lower end of that range."]}, "run_times": {"this_property": ["Our DFT code, r²SCAN single point with density of states, 2 runs (6 atoms, 441 k-points, 2,304-point k-mesh for the density of states): 27 to 30 s each on 16 vCPUs (AMD EPYC).", "Of these, the runs added for the analysis of the shells (methods run: r²SCAN) used 8.0 vCPU-minutes.", "Of these, the runs added for the analysis of the Fermi level (methods run: r²SCAN) used 7.2 vCPU-minutes.", "A calculation may also rest on runs that weren't added for it."]}}